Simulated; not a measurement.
{"formula": "SrEuVO2Br2", "space_group": "I4mm", "property": "magnetic ground state among collinear orders", "method": {"name": "r²SCAN+U (U = 1 eV on V)", "program": "dft", "known_error": "On oxides and halides with a U in our tests, it told rightly whether a magnet has a net moment or is an antiferromagnet in 158 of 184, missed measured ordered moments by 0.3 μB on average, and gave an order to 10 of 11 that really have none. Its competing phases and elements may have used any of our builds. Put on one zero, their energies agreed within 0.13 meV per atom in nine of ten, but about one magnetic run in fifty ended in another state."}, "notes": ["The moments are spins alone, and a site's is that within a sphere whose radius is about 0.4 of its atom's shortest bond.", "r²SCAN can make the volume of a compound of divalent Eu 5% too small.", "r²SCAN puts europium's filled 4f states too high, so the real gap may be much wider than r²SCAN's."], "caution": "Some of these results are doubtful; see the notes after them.", "values": {"magnetic_order": "ferrimagnetic", "kind_of_order_is_decided_in_this_method": false, "net_moment_μB_per_formula_unit": 7.0, "magnetisation_T": 0.59, "site_moments_μB": {"Eu": 6.78, "V": [2.11, -2.11]}, "list_of_orders": [{"order": "the ground state's order (spins opposed in all of the V–V pairs at 4.18 Å, none of the Eu–Eu pairs at 4.18 Å, half of the Eu–V pairs at 3.34 Å and half at 6.44 Å)", "energy_meV_per_magnetic_atom": -62}, {"order": "spins opposed in all of the V–V pairs at 4.18 Å, all of the Eu–Eu pairs at 4.18 Å, half of the Eu–V pairs at 3.34 Å and none at 6.44 Å", "energy_meV_per_magnetic_atom": -62}, {"order": "spins opposed in all of the V–V pairs at 4.18 Å, all of the Eu–Eu pairs at 4.18 Å, half of the Eu–V pairs at 3.34 Å and all at 6.44 Å", "energy_meV_per_magnetic_atom": -62}, {"order": "Eu opposed to V (spins opposed in none of the V–V pairs at 4.18 Å, none of the Eu–Eu pairs at 4.18 Å, all of the Eu–V pairs at 3.34 Å and all at 6.44 Å)", "energy_meV_per_magnetic_atom": -12.7}, {"order": "parallel spins", "energy_meV_per_magnetic_atom": 0}]}, "structure": {"cell": {"a": 4.167, "c": 16.037}, "sites": [["Sr", "2a", 0, 0, 0], ["Eu", "2a", 0, 0, 0.1964], ["V", "2a", 0, 0, 0.6], ["O", "4b", 0, 0.5, 0.0995], ["Br", "2a", 0, 0, 0.4241], ["Br", "2a", 0, 0, 0.773]], "relaxed_in": "r²SCAN+U (U = 1 eV on V)", "starting_structure": "a calculated one from the Open Quantum Materials Database"}, "ground_state": {"method": "r²SCAN+U", "program": "dft", "energy_above_hull_meV_per_atom": 102}, "notes_on_the_results": {"notes": ["By their coarse meshes of k-points, the list's energies can be several meV off.", "The lowest calculated mixture of competing phases rests on the fitted energy of V, with which that metal's compounds are usually off by 0.1 eV for each of its atoms, and seldom by over 0.3. Alloys and other metal-rich compounds of V are left out in r²SCAN+U, and one of them might lower the mixture.", "Going by its formulas, the lowest mixture of competing phases holds more trivalent Eu than the crystal does. r²SCAN binds that ion too weakly, and so puts the crystal too low against that mixture.", "The magnetic order is undecided, since the lowest states are too close to rank with confidence. One of them has opposed spins and no net moment, and the values are for another. V spins are opposed in all of the V–V pairs at 4.17 Å and in none at 5.89 Å. The pairs of V spins that O bridges at over 140° are V–O–V at 4.17 Å (180°), all opposed.", "This is the lowest state found from nine collinear starts. The list's distances and energies, per Eu or V atom, are from rougher runs with fewer k-points, on the structure relaxed from parallel spins. With the two compared states relaxed and with the full k-points, this state lies 64 meV per Eu or V atom below parallel spins. The gap depends on the order: in r²SCAN+U and on the same k-points, another state, with opposed spins and no net moment, has a gap that is 0.14 eV wider. The list leaves out further states, from −36 up.", "This order drops a symmetry axis through the V ions, whose partly filled d level can then take a filling of its orbitals that parallel spins may have missed. So its difference from parallel spins may not be a coupling of the spins, and the order is in doubt."]}}